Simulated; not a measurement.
{"step": "MoO2(NH2)Br* + H* → MoO2(NH2)* + HBr*", "face": "β-Mo₂N(001)", "about": "Part of a network of reactions for the thermal atomic layer deposition of Mo2N on itself. The slab was cut from the crystal at rev-vdW-DF2's lattice (a = 4.244, c = 7.987 Å), and is 10.3 Å thick, with its lowest 67% of atoms held and Mo and N outermost. In rev-vdW-DF2 it had the lowest surface energy of 12 endings with the film's own formula, of 8 low-index faces that aren't polar, each in its smallest cell. In rev-vdW-DF2's tests of this slab with Cl, CO and an adatom, a finer k-mesh than the energies' moved an energy of adsorption by up to 0.03 eV (1.3%), a wider cell (where the site was the same) by 0.01 eV (0.4%), and more held layers by 0.01 eV (0.6%), where the percentages are of those energies' mean size. In rev-vdW-DF2 3.5% of the bulk crystal's phonon modes are imaginary, down to 125i cm⁻¹, so it may distort, though this slab didn't. By that functional's static energies this ending would take up more N wherever the film is stable, so a lone fragment here binds to a face that would probably be partly covered. Vibrations are taken on a rigid slab, so by the reduced mass the stretch of a bond to one of its N, other than H's, can be a quarter or more too low. The film is taken to be this form of the crystal, though it may grow in another, or be amorphous.", "method": "Plane-wave PAW DFT in our DFT code. rev-vdW-DF2 made the structures and vibrations, from starts that learned potentials proposed, and r²SCAN+rVV10, optB88-vdW and RPBE are single points on those structures. optB88-vdW is close kin to rev-vdW-DF2, so their agreement shows little, and RPBE has no dispersion, so it binds large fragments too weakly. A star marks what is adsorbed. Each fragment is alone in its cell on a clean face, where a film that grows is crowded and rough. Energies are electronic, with no zero-point energy unless they say so. The slab is Mo72N36, with its lowest 72 atoms held, in a cell of 1.08 nm² by 25 Å, with a dipole correction. Its k-mesh is 2×2 shifted for structures and 3×3 shifted for energies, which are extrapolated from a Gaussian smearing of 0.2 eV. Each energy had a search for lower electronic states. rev-vdW-DF2's also tested for a magnet, and the other methods have spin only where it found one. Wavenumbers are with the slab held still, so by the reduced mass the stretch of a bond to one of its atoms is too low, by up to about half where that atom is much the lighter. Reactants and products are each at their lowest found, and apart, from runs that aren't among those timed here. Atoms count as bonded within 1.22 times the sum of their covalent radii plus 0.1 Å, and hollows of different stacking aren't told apart.", "search": "The learned potential PET-MAD began 36 scans and 80 guesses with the bonds half made, and refined the lowest. DFT tried 1 of the lowest paths, and a lower one may exist. Moves between sites and conformers are taken to be faster than the step. One calculator jumped between all these structures, which is the likely cause of any warning on its trajectory's energy.", "known_errors": ["Against 15 barriers of small molecules on Ru, Rh, Ir and NiAl, derived from measurements (three are those of functionals that match molecular beams, one of them RPBE), the mean absolute error was 0.41 eV (46% of the mean size) in rev-vdW-DF2, 0.50 (55%) in r²SCAN+rVV10, 0.35 (39%) in optB88-vdW and 0.16 (18%) in RPBE. On average rev-vdW-DF2 put the 7 from the gas 0.56 eV (77%) too low, the 5 splittings on the surface 0.29 eV (31%) too low and the 3 recombinations 0.28 eV (22%) too high. In rev-vdW-DF2, 29 differences between them of over 0.2 eV (0.87 on average) were 58% off, and 86% had the right sign. So rev-vdW-DF2 missed our pass mark (0.2 eV and 25%, with differences under 50% off and 85% right in sign). RPBE met it. Trends between faces are barely tested. No measured case had a halogen, a precursor or a large ligand, or was on Mo or a silicide.", "In all 26 whole reactions that were checked against tabulated enthalpies (of metal halides, carbonyls and RuO₄), all four methods put the way from the gaseous precursor to the film too far uphill, by a mean 1.6 to 1.9 eV a molecule (47% to 57% of the mean size). Their spread doesn't show this error, and how it's shared among the steps is unknown.", "A random 162 steps were searched again on PET-MAD alone, about three times as hard and from another seed. In rev-vdW-DF2 its top was over 0.1 eV lower (about 14% of a typical barrier) in 24, and that much higher in 11. Only 10 of the lower ones were converged saddles that lead to the products, and those were at most 0.5 eV lower.", "As a test of the program alone, VASP made r²SCAN+rVV10 single points on the same structures for 1099 steps of smaller fragments without spin. Its barriers differed from our DFT code's by a mean 0.004 eV (0.6% of their mean size), and by at most 0.03."], "outcome": "On the lowest proposed path DFT found no saddle, and its products relaxed straight back to the reactants. The path may rise further, so the barrier is a lower bound for it. The top is no stationary point: DFT relaxed it with its reacting coordinates held where PET-MAD's path was highest, and with springs on any other bond within the adsorbate that was about to part.", "reaction_energy_eV": {"rev-vdW-DF2": 2.42, "r²SCAN+rVV10": 2.65, "optB88-vdW": 2.38, "RPBE": 2.22, "range": "0.43 eV, 18% of their mean size (0.27 eV without RPBE)", "signs": "agree"}, "in_rev-vdW-DF2": {"apart": {"MoO2(NH2)Br*": "Mo to 4 Mo; Br to 1 Mo; N to 1 Mo; O to 1 Mo (×2)", "H*": "H to 4 Mo", "MoO2(NH2)*": "Mo to 4 Mo; N to 1 Mo; O to 1 Mo (×2)", "HBr*": "Br to 1 Mo"}, "along_the_path": {"before": {"eV_against_the_top_on_the_structures_mesh": -2.07, "parting_Mo1–Br2_Å": 2.67, "forming_Br2–H8_Å": 3.07, "bonded": "Mo to 4 Mo; Br to 1 Mo; N to 1 Mo; O to 1 Mo (×2); H to 4 Mo"}, "top": {"eV_against_the_top_on_the_structures_mesh": 0.0, "parting_Mo1–Br2_Å": 4.54, "forming_Br2–H8_Å": 1.62, "bonded": "Mo to 4 Mo; Br to 1 Mo; N to 1 Mo; O to 1 Mo (×2); H to 1 Mo"}}, "at_the_top": {"bonds_to_the_slab_Å": {"Mo1–Mo(s)": [2.7, 2.71, 2.84, 3.05], "Br2–Mo(s)": [2.77], "N3–Mo(s)": [2.19], "O6–Mo(s)": [2.04], "O7–Mo(s)": [2.02], "H8–Mo(s)": [2.08]}, "own_bonds_Å": {"Mo1–N3": 2.12, "N3–H4": 1.03, "N3–H5": 1.02, "Mo1–O6": 1.84, "Mo1–O7": 1.81, "Br2–H8": 1.62}, "bader_charge_e": -1.41, "bader_charges_e": {"Mo1": 1.42, "Br2": -0.37, "N3": -1.21, "H4": 0.36, "H5": 0.37, "O6": -0.99, "O7": -0.93, "H8": -0.06}, "work_function_eV": {"clean": 4.15, "with_it": 4.09}, "d_band_centre_of_the_bonded_atoms_when_clean_eV": -0.31, "largest_move_of_a_slab_atom_Å": 0.18, "wavenumbers_cm-1": "571i 256i 28 58 88 102 122 162 199 211 289 363 383 425 518 583 697 712 726 749 907 1491 3346 3431", "structure_Å": "Mo1 0.00 0.00 1.69; Br2 3.71 2.54 2.27; N3 -1.10 1.79 2.01; H4 -1.93 1.66 2.60; H5 -0.64 2.66 2.31; O6 1.56 -0.97 1.87; O7 -1.36 -1.19 1.75; H8 3.32 3.08 0.79; Mo(s) -1.40 -1.23 -0.27; Mo(s) 1.59 1.69 -0.30; Mo(s) -1.30 1.71 -0.17; Mo(s) 1.55 -1.24 -0.15; Mo(s) 4.62 1.83 -0.25"}}, "notes": ["In rev-vdW-DF2, r²SCAN+rVV10, optB88-vdW, RPBE the top lies below the reactants or the products, so the barrier is only the rise to the higher of those."], "doubts": ["Some of these results are doubtful; see the notes after them."], "notes_on_the_results": {"doubts": ["The top had the program's warning on its electronic state: density in vacuum."]}, "run_times": ["a search for a fragment's poses with the learned potential PET-MAD (115 atoms): 1,446 s on 16 vCPUs (Intel Xeon).", "a search for a step's saddles with the learned potential PET-MAD (116 atoms): 2,239 s on 16 vCPUs (Intel Xeon).", "rev-vdW-DF2 search for a saddle and its ends in our DFT code, with the learned potential PET-MAD choosing the steps (116 atoms): 746 s on 16 vCPUs (Intel Xeon).", "rev-vdW-DF2 relaxation of a slab in our DFT code (108 atoms): 56 s on 16 vCPUs (AMD EPYC).", "rev-vdW-DF2 single point on a slab in our DFT code, with a search for lower electronic states, 3 runs (108 to 116 atoms): 35 to 654 s each on 16 vCPUs (AMD EPYC, Intel Xeon).", "r²SCAN+rVV10 single point on a slab in our DFT code, with a search for lower electronic states, 2 runs (108 to 116 atoms): 294 to 332 s each on 16 vCPUs (AMD EPYC, Intel Xeon).", "optB88-vdW single point on a slab in our DFT code, with a search for lower electronic states, 2 runs (108 to 116 atoms): 81 to 247 s each on 16 vCPUs (AMD EPYC, Intel Xeon).", "RPBE single point on a slab in our DFT code, with a search for lower electronic states, 2 runs (108 to 116 atoms): 104 to 180 s each on 16 vCPUs (AMD EPYC, Intel Xeon).", "rev-vdW-DF2 force constants of an adsorbate by finite differences in our DFT code, 2 runs (116 atoms): 605 to 956 s each on 16 vCPUs (AMD EPYC, Intel Xeon)."]}